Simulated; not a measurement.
{"formula": "Cs5GeAs3", "space_group": "Pnma", "property": "electric field gradients and quadrupole couplings", "method": {"name": "r²SCAN+rVV10", "program": "dft", "known_error": "In our tests on 74 crystals, 83 quadrupole couplings of various elements lay typically 10% from the measured ones, and within 25% four times in five, though small ones can be far off."}, "notes": ["The gradients are for atoms at rest. Vzz is the tensor's principal value of largest size. A coupling is the size of eQVzz/h, for the isotope's tabulated quadrupole moment Q (Stone, IAEA, INDC(NDS)-0833, 2021). A site's number counts its element's sites in the structure's order."], "caution": "Some of these results are doubtful; see the notes after them.", "structure": {"cell": {"a": 14.494, "b": 6.025, "c": 15.837}, "sites": [["Cs", "4c", 0.0504, 0.25, 0.1587], ["Cs", "4c", 0.0644, 0.25, 0.4536], ["Cs", "4c", 0.1233, 0.25, 0.6876], ["Cs", "4c", 0.2786, 0.25, 0.2971], ["Cs", "4c", 0.3554, 0.25, 0.5503], ["Ge", "4c", 0.2614, 0.25, 0.9332], ["As", "4c", 0.0999, 0.25, 0.9135], ["As", "4c", 0.3098, 0.25, 0.0752], ["As", "4c", 0.369, 0.25, 0.8198]], "relaxed_in": "r²SCAN+rVV10", "starting_structure": "a measured one from the Crystallography Open Database"}, "values": {"sites": {"Cs1": {"Vzz_1e21_V_per_m2": 3.0, "asymmetry": 0.01, "isotope": "133Cs", "quadrupole_coupling_size_MHz": 0.249, "highest_NQR_line_MHz": 0.053}, "Cs2": {"Vzz_1e21_V_per_m2": 6.07, "asymmetry": 0.48, "isotope": "133Cs", "quadrupole_coupling_size_MHz": 0.503, "highest_NQR_line_MHz": 0.105}, "Cs3": {"Vzz_1e21_V_per_m2": 4.86, "asymmetry": 0.4, "isotope": "133Cs", "quadrupole_coupling_size_MHz": 0.403, "highest_NQR_line_MHz": 0.085}, "Cs4": {"Vzz_1e21_V_per_m2": 9.01, "asymmetry": 0.99, "isotope": "133Cs", "quadrupole_coupling_size_MHz": 0.747, "highest_NQR_line_MHz": 0.143}, "Cs5": {"Vzz_1e21_V_per_m2": 7.48, "asymmetry": 0.32, "isotope": "133Cs", "quadrupole_coupling_size_MHz": 0.62, "highest_NQR_line_MHz": 0.132}, "Ge": {"Vzz_1e21_V_per_m2": 13.0, "asymmetry": 0.07, "isotope": "73Ge", "quadrupole_coupling_size_MHz": 61.7, "highest_NQR_line_MHz": 10.3}, "As1": {"Vzz_1e21_V_per_m2": -18.3, "asymmetry": 0.91, "Vzz_axis": "at 88° to its shortest bond (to Ge)", "isotope": "75As", "quadrupole_coupling_size_MHz": 138, "highest_NQR_line_MHz": 77.8}, "As2": {"Vzz_1e21_V_per_m2": -16.0, "asymmetry": 0.96, "Vzz_axis": "at 88° to its shortest bond (to Ge)", "isotope": "75As", "quadrupole_coupling_size_MHz": 120, "highest_NQR_line_MHz": 68.8}, "As3": {"Vzz_1e21_V_per_m2": 19.3, "asymmetry": 0.77, "Vzz_axis": "towards a neighbouring Ge", "isotope": "75As", "quadrupole_coupling_size_MHz": 145, "highest_NQR_line_MHz": 79.5}}}, "ground_state": {"method": "r²SCAN+rVV10", "program": "dft", "energy_above_hull_meV_per_atom": 0, "magnetic_order": "none"}, "notes_on_the_results": {"notes": ["By Löwdin's projections, As1's p orbital along the axis of Vzz holds 1.45 electrons, and the two across it 1.16 each on average; As2's p orbital along the axis of Vzz holds 1.45 electrons, and the two across it 1.17 each on average; As3's p orbital along the axis of Vzz holds 1.03 electrons, and the two across it 1.39 each on average. These counts move charge from anions to cations, so they compare only between sites with like neighbours, and to about 0.03 electron. In our tests such counts followed large changes of a gradient, but not always those of about 10%.", "Where the asymmetry is near 1, Vzz's sign and axis say little.", "The remaining notes are on the crystal's structure and ground state.", "At its size, the gap in r²SCAN+rVV10 is typically 20 to 40% too narrow, by our tests, and can be under half the real one."]}, "run_times": {"this_property": ["r²SCAN+rVV10 single point with electric field gradients (36 atoms, 36 k-points): 46 s on 16 vCPUs (Intel Xeon).", "r²SCAN+rVV10 single point (36 atoms, 36 k-points): 39 s on 16 vCPUs (AMD EPYC).", "Together these used 23 vCPU-minutes."]}}